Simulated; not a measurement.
{"formula": "AuIrSe4", "space_group": "P2/m", "property": "refractive index and optical absorption", "method": {"name": "r²SCAN by independent particles, moved to HSE06's gap, without excitons, local fields, phonons or spin–orbit coupling", "program": "dft", "known_error": "In our tests on 54 crystals with direct gaps over 1.2 eV, it missed the refractive index measured below the gap by 3% on average, while Abbe numbers were about a quarter too high, and absorption near the edge was often only half the measured."}, "notes": ["If p, d or f levels of Au and Ir form a band edge, spin–orbit coupling mixes them, which can brighten a weak or forbidden transition, though not one that parity forbids, and can shrink the spread between polarisations.", "The onsets share the error of HSE06's gap. In our tests on nine compounds of Pd, Pt or Ir without moments, none an oxide, fluoride or chloride, HSE06 missed the measured gap by 0.3 eV on average, either way.", "Coordinates of k are in the reciprocal axes of the conventional cell."], "caution": "The crystal's structure or ground state is in some doubt; see the notes after the results.", "structure": {"cell": {"a": 4.908, "b": 3.737, "c": 7.24, "beta": 91.61}, "sites": [["Au", "1a", 0, 0, 0], ["Ir", "1f", 0, 0.5, 0.5], ["Se", "2m", 0.2975, 0, 0.3967], ["Se", "2n", 0.208, 0.5, 0.8182]], "relaxed_in": "r²SCAN", "starting_structure": "a calculated one from the Alexandria database"}, "values": {"refractive_index_at_long_wavelengths": 3.91, "electronic_permittivity": 15.3, "refractive_index_at_589_nm": 4.7, "refractive_index_at_589_nm_by_polarisation": {"nearly perpendicular to the bc plane": 3.83, "at 5° from c": 4.95, "along b": 5.28}, "birefringence_at_long_wavelengths": 0.762, "birefringence_at_589_nm": 1.453, "abbe_number": null, "onset_of_direct_absorption_at_1_per_μm_eV": 1.31, "onset_above_band_gap_eV": 0.66, "onset_of_direct_absorption_at_10_per_μm_eV": 1.49, "direct_absorption_at_589_nm_per_μm": 30, "efficiency_of_an_ideal_solar_cell_0.5_μm_thick_by_direct_absorption_percent": 12.0}, "ground_state": {"method": "r²SCAN", "program": "dft", "energy_above_hull_meV_per_atom": 0, "magnetic_order": "none"}, "notes_on_the_results": {"notes": ["Every transition is moved up by 0.47 eV, which makes the least direct gap 1.30 eV, as in HSE06. The band gap in HSE06 is 0.66 eV, and without phonons nothing is absorbed between the two.", "The transition across r²SCAN's least direct gap, at a point near k = (0.31, 0.21, −0.32), is weak: its Kane energy 2|p|²/m is 0.59 eV, as a mean over polarisations. The first transition at that point whose mean Kane energy is 1 eV or more lies 0.55 eV higher.", "Some polarisation reaches 1 per μm at 1.30 eV, and at 1.40 eV all of them do, a spread of 0.10 eV. The first polarisation lies at 17° from a and the last at 25° from c, 84° apart.", "Up to 8 eV, the mean ε₂, smoothed by 0.1 eV, has peaks of 19 at 2.5 eV and 13 at 4.2 eV.", "Light of 589 nm lies above the direct gap, so the index there is the real part of a complex one, which we haven't tested and which can change fast with the wavelength. The mean index doesn't rise from 656 nm to 486, where it is 4.45 and 3.98, so it has no Abbe number.", "Sunlight (AM1.5G) offers 61.1 mA/cm² above the band gap of 0.66 eV, of which a film 500 nm thick on a mirror, with no reflection at its front, absorbs 35.4 by direct transitions. With only the radiative loss of a perfect absorber with that gap, a film's efficiency would be 12.0%. With so indirect a gap a real film also absorbs with a phonon's help, as silicon does, and could be far more efficient.", "The remaining notes are on the crystal's structure and ground state.", "In r²SCAN, a gap as narrow as this crystal's is often half the real one, or less."]}, "run_times": {"this_property": ["HSE06 single point with band energies, 2 runs (6 atoms, 120 k-points): 18 s (bands at 1 k-point) and 19 s (bands at 9 k-points) on 16 vCPUs (AMD EPYC).", "HSE06 single point (6 atoms, 120 k-points): 15 s on 16 vCPUs (AMD EPYC).", "r²SCAN single point with independent-particle optics (6 atoms, 252 k-points, 126-point k-mesh for the optics, 81 bands, k·p interpolation between the k-points): 38 s on 4 vCPUs (AMD EPYC).", "r²SCAN single point with independent-particle optics (6 atoms, 252 k-points, 1 k-point for the optics, 15 empty bands): 23 s on 4 vCPUs (AMD EPYC).", "Together these used 18 vCPU-minutes."]}}